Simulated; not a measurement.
{"material": "amorphous La₁O₀.₉₁N₀.₃₉ on GaAs", "family": "amorphous insulators on silicon, germanium and other cubic channels", "design": {"channel": "GaAs", "host": "La", "guest": null, "share": 0.2, "nitrogen": 0.3}, "what": "one periodic stack of amorphous La₁O₀.₉₁N₀.₃₉ and GaAs(001), with two interfaces", "formula": "Ga48La51As40N23O54", "method": "A stack is periodic, with two abrupt interfaces on GaAs(001), and has no native oxide, interlayer, hydrogen or fixed charge. Both of the channel's faces end in Ga. The insulator has just enough extra anions to take the electrons of the faces' cut bonds. The insulator was melted and quenched between the faces by the learned potential PET-MAD, with every mass set to 25 u, under restraints that keep the channel whole, its back bonds free of anions, the anions apart and the film unpolarised. Then r²SCAN relaxed it for up to about eight steps at one k-point, with the channel's inner planes held, and lined up the two sides by the potentials at their atoms. The insulator's edges are medians over 6 cells of the glass alone, which PET-MAD quenched and r²SCAN relaxed. They are from PBE0 with 1/ε∞ of exact exchange, in one snapshot of PET-MAD's zero-point and 300 K vibrations. The channel's edges are HSE06's at r²SCAN's lattice, with the valence edge raised as spin–orbit coupling raises r²SCAN's. The code is our DFT code, but for the channel's lattice and spin–orbit shift and the glass's ε∞, which are VASP's.", "check_against_measurements": {"summary": "This method failed its check, against internal photoemission from one group on 12 channels and photoemission from seven groups on silicon. Between channels, a change in the insulator's conduction edge over the channel's valence edge was 0.68 eV off (root mean square), where 0.5 was allowed and predicting no change gives 0.70. A change of insulator was 0.69 eV off for electrons, against 0.64, and 0.87 for holes, against 0.92. Without silica, both were about twice as far off as predicting no change. Against internal photoemission, the conduction edges of insulators other than silica lay 0.5 eV too low on silicon, on average, and 0.5 eV too high on germanium. Barriers for holes were 0.7 eV too high on average, and Al₂O₃'s and HfO₂'s on silicon 0.9 to 2.3 eV too high. Nine of the alloy channels weren't compared, SiGe among them. The channel's gap, which the barrier for electrons subtracts, is unchecked, as are the density, the permittivity and the bonds.", "properties": {}}, "caveats": ["The potential feels no long-range field, and it sets where the ions near the interface end up, and so the interface's dipole. Melting eight pairs again in r²SCAN moved their mean barriers by up to 0.7 eV, and the standard errors leave that out.", "A stack has a gap if r²SCAN gives it over 0.3 eV at its one k-point. The others are averaged in, and the mean is unsound if they are the majority.", "By our own rule, a cell is partly crystallised if its cations' strongest Bragg peak is over half a perfect crystal's. Glassy ones have 0.15 to 0.4 of it, and some lie between.", "The hybrid's gaps of these glasses can miss those of real films by about 2 eV either way. Silica's is 9.9 eV against a measured 8.9 (Afanas'ev and Stesmans, 2000)."], "against_photoemission": "This very pair wasn't compared. In the check's AlLaO₃ on GaAs, the insulator's conduction edge over the channel's valence edge is 0.48 eV above one group's measured value, and the barrier for holes is 0.13 eV below what follows from that group's gap of the insulator. Nitrogen moves the valence edge, and this design may miss by another amount.", "this_stack": {"electron_barrier_ev": 0.608, "hole_barrier_ev": 0.957, "r2scan_gap_at_one_k_point_ev": 1.497}, "mean_of_all_stacks": {"electron_barrier_ev": 0.807, "hole_barrier_ev": 0.76, "percent_with_a_gap": 70.0}, "partly_crystallised": false, "strongest_bragg_peak_of_the_cations": 0.441, "mean_atom_of_the_channel_faces": {"bonds_to_insulator_anions": 1.812, "bonds_to_insulator_cations": 0.0, "bonds_along_the_face": 0.0, "share_with_under_four_bonds": 0.188}, "largest_force_left_ev_angstrom": 0.062, "quench_ps": 13.8, "structure_from_learned_potential": {"lattice_angstrom": [[11.336, 0.0, 0.0], [0.0, 11.336, 0.0], [0.0, 0.0, 34.685]], "sites_fractional": [["Ga", 0.9522, 0.937, 0.4126], ["Ga", 0.3019, 0.2862, 0.4208], ["Ga", 0.0476, 0.5351, 0.4131], ["Ga", 0.2616, 0.7542, 0.411], ["Ga", 0.483, 0.978, 0.4055], ["Ga", 0.7173, 0.1888, 0.4076], ["Ga", 0.5196, 0.5043, 0.4104], ["Ga", 0.7447, 0.7243, 0.4089], ["As", 0.14, 0.3742, 0.3745], ["As", 0.3717, 0.13, 0.3715], ["As", 0.1232, 0.8728, 0.3712], ["As", 0.3816, 0.622, 0.3693], ["As", 0.6334, 0.3629, 0.3708], ["As", 0.8746, 0.1029, 0.3697], ["As", 0.6244, 0.8625, 0.3676], ["As", 0.8862, 0.6176, 0.3689], ["Ga", 0.0028, 0.2508, 0.3295], ["Ga", 0.2462, 0.0031, 0.3289], ["Ga", 0.9996, 0.7494, 0.3274], ["Ga", 0.2517, 0.5002, 0.3284], ["Ga", 0.4992, 0.2487, 0.3281], ["Ga", 0.7445, 0.9932, 0.3263], ["Ga", 0.4977, 0.7464, 0.3266], ["Ga", 0.755, 0.4965, 0.3283], ["As", 0.125, 0.125, 0.286], ["As", 0.375, 0.375, 0.286], ["As", 0.125, 0.625, 0.286], ["As", 0.375, 0.875, 0.286], ["As", 0.625, 0.125, 0.286], ["As", 0.875, 0.375, 0.286], ["As", 0.625, 0.625, 0.286], ["As", 0.875, 0.875, 0.286], ["Ga", 0.0, 0.0, 0.2451], ["Ga", 0.25, 0.25, 0.2451], ["Ga", 0.0, 0.5, 0.2451], ["Ga", 0.25, 0.75, 0.2451], ["Ga", 0.5, 0.0, 0.2451], ["Ga", 0.75, 0.25, 0.2451], ["Ga", 0.5, 0.5, 0.2451], ["Ga", 0.75, 0.75, 0.2451], ["As", 0.125, 0.375, 0.2043], ["As", 0.375, 0.125, 0.2043], ["As", 0.125, 0.875, 0.2043], ["As", 0.375, 0.625, 0.2043], ["As", 0.625, 0.375, 0.2043], ["As", 0.875, 0.125, 0.2043], ["As", 0.625, 0.875, 0.2043], ["As", 0.875, 0.625, 0.2043], ["Ga", 0.0, 0.25, 0.1634], ["Ga", 0.25, 0.0, 0.1634], ["Ga", 0.0, 0.75, 0.1634], ["Ga", 0.25, 0.5, 0.1634], ["Ga", 0.5, 0.25, 0.1634], ["Ga", 0.75, 0.0, 0.1634], ["Ga", 0.5, 0.75, 0.1634], ["Ga", 0.75, 0.5, 0.1634], ["As", 0.125, 0.125, 0.1226], ["As", 0.375, 0.375, 0.1226], ["As", 0.125, 0.625, 0.1226], ["As", 0.375, 0.875, 0.1226], ["As", 0.625, 0.125, 0.1226], ["As", 0.875, 0.375, 0.1226], ["As", 0.625, 0.625, 0.1226], ["As", 0.875, 0.875, 0.1226], ["Ga", 0.9993, 0.9987, 0.0797], ["Ga", 0.2491, 0.2506, 0.0798], ["Ga", 0.0013, 0.4956, 0.0809], ["Ga", 0.2501, 0.7544, 0.0804], ["Ga", 0.4971, 0.0045, 0.0784], ["Ga", 0.7479, 0.2522, 0.0803], ["Ga", 0.4994, 0.4995, 0.0819], ["Ga", 0.755, 0.7514, 0.0808], ["As", 0.1234, 0.3722, 0.0386], ["As", 0.3698, 0.1311, 0.0349], ["As", 0.1292, 0.8798, 0.0365], ["As", 0.375, 0.6264, 0.042], ["As", 0.6229, 0.3785, 0.0394], ["As", 0.8744, 0.128, 0.0383], ["As", 0.6277, 0.8742, 0.038], ["As", 0.8861, 0.6266, 0.0403], ["Ga", 0.0187, 0.2293, 0.9947], ["Ga", 0.2241, 0.0271, 0.9903], ["Ga", 0.0451, 0.7186, 0.9969], ["Ga", 0.2511, 0.5024, 0.9979], ["Ga", 0.4648, 0.2958, 0.9971], ["Ga", 0.7633, 0.99, 0.9973], ["Ga", 0.5456, 0.6959, 0.0052], ["Ga", 0.7102, 0.5506, 0.0063], ["N", 0.91, 0.215, 0.8763], ["La", 0.4182, 0.9647, 0.5605], ["N", 0.5279, 0.152, 0.7809], ["O", 0.4437, 0.094, 0.6139], ["N", 0.3772, 0.8752, 0.4366], ["N", 0.789, 0.9831, 0.9458], ["O", 0.115, 0.9689, 0.7836], ["La", 0.4192, 0.2987, 0.7385], ["La", 0.9926, 0.9407, 0.9252], ["N", 0.3692, 0.4124, 0.9727], ["La", 0.0804, 0.4844, 0.5699], ["O", 0.069, 0.4461, 0.8847], ["La", 0.5138, 0.6781, 0.827], ["O", 0.3784, 0.6078, 0.6478], ["La", 0.0969, 0.871, 0.564], ["O", 0.0009, 0.0332, 0.4553], ["La", 0.9623, 0.5294, 0.9388], ["N", 0.1467, 0.6483, 0.7081], ["La", 0.0496, 0.4412, 0.7515], ["La", 0.3947, 0.6337, 0.5763], ["La", 0.7512, 0.2128, 0.923], ["O", 0.0151, 0.2579, 0.5241], ["La", 0.6118, 0.9742, 0.8384], ["La", 0.5188, 0.2937, 0.5786], ["N", 0.6522, 0.3385, 0.5264], ["La", 0.6209, 0.1144, 0.658], ["La", 0.0731, 0.762, 0.759], ["O", 0.0417, 0.8441, 0.629], ["O", 0.3983, 0.2908, 0.8834], ["N", 0.1574, 0.6183, 0.9708], ["O", 0.7793, 0.2299, 0.4567], ["La", 0.862, 0.7237, 0.8372], ["La", 0.0067, 0.2619, 0.4563], ["La", 0.2886, 0.5259, 0.4777], ["N", 0.107, 0.118, 0.9654], ["O", 0.4204, 0.9593, 0.8661], ["La", 0.8683, 0.1922, 0.5656], ["O", 0.9575, 0.1374, 0.619], ["La", 0.0984, 0.2468, 0.9053], ["O", 0.6789, 0.3737, 0.8838], ["O", 0.8912, 0.4773, 0.7034], ["O", 0.4114, 0.6605, 0.5078], ["O", 0.7509, 0.5483, 0.9547], ["O", 0.2651, 0.4408, 0.7379], ["O", 0.8248, 0.1403, 0.6931], ["N", 0.2799, 0.7206, 0.7973], ["O", 0.2625, 0.4567, 0.5381], ["O", 0.6046, 0.0804, 0.4333], ["La", 0.7003, 0.5079, 0.7529], ["La", 0.7256, 0.8456, 0.7479], ["La", 0.5325, 0.7704, 0.4717], ["O", 0.543, 0.4966, 0.593], ["La", 0.2205, 0.2237, 0.5374], ["O", 0.6815, 0.2817, 0.6213], ["La", 0.8676, 0.402, 0.8475], ["O", 0.603, 0.6386, 0.7], ["La", 0.2397, 0.9132, 0.8405], ["N", 0.4247, 0.3934, 0.4424], ["O", 0.3942, 0.5942, 0.8796], ["O", 0.5308, 0.7867, 0.5899], ["O", 0.5191, 0.7164, 0.9518], ["O", 0.605, 0.1337, 0.8781], ["O", 0.1834, 0.7652, 0.8831], ["O", 0.0966, 0.2901, 0.6876], ["O", 0.5314, 0.8535, 0.7877], ["La", 0.0857, 0.123, 0.7359], ["O", 0.589, 0.9599, 0.7067], ["N", 0.6346, 0.6127, 0.436], ["La", 0.2757, 0.1773, 0.6486], ["O", 0.6188, 0.3391, 0.7147], ["N", 0.7326, 0.3549, 0.797], ["N", 0.2221, 0.2218, 0.4647], ["O", 0.948, 0.7541, 0.9532], ["La", 0.5548, 0.3002, 0.8342], ["La", 0.2259, 0.4589, 0.6671], ["La", 0.9079, 0.3044, 0.66], ["O", 0.9072, 0.3896, 0.594], ["La", 0.5513, 0.7942, 0.6607], ["O", 0.8547, 0.6005, 0.8853], ["N", 0.0145, 0.5945, 0.8007], ["O", 0.7882, 0.6682, 0.614], ["La", 0.3569, 0.634, 0.7424], ["N", 0.9603, 0.4751, 0.4573], ["O", 0.0705, 0.6822, 0.5375], ["La", 0.8997, 0.9691, 0.6583], ["O", 0.8678, 0.9785, 0.5412], ["N", 0.2269, 0.0074, 0.5303], ["O", 0.6592, 0.779, 0.8669], ["La", 0.7846, 0.0007, 0.4805], ["O", 0.206, 0.3109, 0.6033], ["N", 0.0016, 0.2417, 0.7766], ["La", 0.9588, 0.0729, 0.8282], ["N", 0.7118, 0.9536, 0.6288], ["La", 0.2142, 0.0079, 0.4627], ["La", 0.4258, 0.1118, 0.9139], ["La", 0.7495, 0.456, 0.4706], ["O", 0.2987, 0.1276, 0.7184], ["O", 0.376, 0.8243, 0.6983], ["O", 0.1256, 0.0581, 0.8731], ["La", 0.9332, 0.6544, 0.6666], ["O", 0.918, 0.899, 0.8656], ["O", 0.5476, 0.2392, 0.953], ["O", 0.5006, 0.5142, 0.7821], ["La", 0.3146, 0.7451, 0.9363], ["N", 0.1519, 0.6522, 0.4398], ["O", 0.7974, 0.5976, 0.5169], ["La", 0.4887, 0.4448, 0.9197], ["O", 0.2819, 0.8173, 0.5891], ["N", 0.9018, 0.8132, 0.7108], ["O", 0.3052, 0.9463, 0.9512], ["La", 0.7323, 0.1902, 0.757], ["O", 0.4345, 0.1712, 0.5314], ["O", 0.7789, 0.9976, 0.7911], ["N", 0.8412, 0.8349, 0.4407], ["O", 0.9499, 0.3174, 0.9543], ["O", 0.1088, 0.5787, 0.6259], ["N", 0.4006, 0.3265, 0.6675], ["La", 0.5355, 0.2377, 0.4792], ["La", 0.1907, 0.5904, 0.8479], ["La", 0.222, 0.7641, 0.6559], ["O", 0.6183, 0.9096, 0.5143], ["La", 0.4236, 0.9758, 0.7467], ["O", 0.7167, 0.6819, 0.7898], ["La", 0.7292, 0.8375, 0.5741], ["La", 0.745, 0.5051, 0.5738], ["La", 0.9663, 0.6789, 0.4815], ["La", 0.5558, 0.4633, 0.6614], ["La", 0.7218, 0.7447, 0.9301]]}, "structure_after_r2scan": {"lattice_angstrom": [[11.336, 0.0, 0.0], [0.0, 11.336, 0.0], [0.0, 0.0, 34.685]], "sites_fractional": [["Ga", 0.9495, 0.9403, 0.4111], ["Ga", 0.2976, 0.2915, 0.4196], ["Ga", 0.0435, 0.5395, 0.4117], ["Ga", 0.2579, 0.7586, 0.4099], ["Ga", 0.4794, 0.9805, 0.4049], ["Ga", 0.7134, 0.1916, 0.4067], ["Ga", 0.5173, 0.5066, 0.4095], ["Ga", 0.7417, 0.7268, 0.4082], ["As", 0.1389, 0.3785, 0.3734], ["As", 0.3696, 0.1331, 0.3709], ["As", 0.1202, 0.8749, 0.3698], ["As", 0.3799, 0.6249, 0.3688], ["As", 0.6312, 0.3646, 0.3696], ["As", 0.8711, 0.1049, 0.3688], ["As", 0.6222, 0.8649, 0.3673], ["As", 0.8839, 0.62, 0.3678], ["Ga", 0.0024, 0.2508, 0.3298], ["Ga", 0.2459, 0.0038, 0.3287], ["Ga", 0.9992, 0.7495, 0.3268], ["Ga", 0.2526, 0.5018, 0.3279], ["Ga", 0.4989, 0.2488, 0.3277], ["Ga", 0.7436, 0.993, 0.3259], ["Ga", 0.4977, 0.7469, 0.3262], ["Ga", 0.7543, 0.4965, 0.328], ["As", 0.125, 0.125, 0.286], ["As", 0.375, 0.375, 0.286], ["As", 0.125, 0.625, 0.286], ["As", 0.375, 0.875, 0.286], ["As", 0.625, 0.125, 0.286], ["As", 0.875, 0.375, 0.286], ["As", 0.625, 0.625, 0.286], ["As", 0.875, 0.875, 0.286], ["Ga", 0.0, 0.0, 0.2451], ["Ga", 0.25, 0.25, 0.2451], ["Ga", 0.0, 0.5, 0.2451], ["Ga", 0.25, 0.75, 0.2451], ["Ga", 0.5, 0.0, 0.2451], ["Ga", 0.75, 0.25, 0.2451], ["Ga", 0.5, 0.5, 0.2451], ["Ga", 0.75, 0.75, 0.2451], ["As", 0.125, 0.375, 0.2043], ["As", 0.375, 0.125, 0.2043], ["As", 0.125, 0.875, 0.2043], ["As", 0.375, 0.625, 0.2043], ["As", 0.625, 0.375, 0.2043], ["As", 0.875, 0.125, 0.2043], ["As", 0.625, 0.875, 0.2043], ["As", 0.875, 0.625, 0.2043], ["Ga", 0.0, 0.25, 0.1634], ["Ga", 0.25, 0.0, 0.1634], ["Ga", 0.0, 0.75, 0.1634], ["Ga", 0.25, 0.5, 0.1634], ["Ga", 0.5, 0.25, 0.1634], ["Ga", 0.75, 0.0, 0.1634], ["Ga", 0.5, 0.75, 0.1634], ["Ga", 0.75, 0.5, 0.1634], ["As", 0.125, 0.125, 0.1226], ["As", 0.375, 0.375, 0.1226], ["As", 0.125, 0.625, 0.1226], ["As", 0.375, 0.875, 0.1226], ["As", 0.625, 0.125, 0.1226], ["As", 0.875, 0.375, 0.1226], ["As", 0.625, 0.625, 0.1226], ["As", 0.875, 0.875, 0.1226], ["Ga", 0.9976, 0.0008, 0.0799], ["Ga", 0.2482, 0.2507, 0.0797], ["Ga", 0.0035, 0.4943, 0.082], ["Ga", 0.2464, 0.7577, 0.0815], ["Ga", 0.4938, 0.0067, 0.0792], ["Ga", 0.7476, 0.2515, 0.0812], ["Ga", 0.4993, 0.5021, 0.0826], ["Ga", 0.7544, 0.7485, 0.0819], ["As", 0.1226, 0.3743, 0.0389], ["As", 0.3661, 0.13, 0.0346], ["As", 0.1274, 0.8829, 0.037], ["As", 0.3674, 0.6246, 0.043], ["As", 0.6153, 0.3731, 0.0398], ["As", 0.8727, 0.1309, 0.0385], ["As", 0.6336, 0.8791, 0.0392], ["As", 0.8917, 0.6288, 0.0415], ["Ga", 0.0122, 0.2376, 0.9946], ["Ga", 0.2128, 0.0328, 0.9897], ["Ga", 0.0444, 0.7261, 0.9964], ["Ga", 0.244, 0.5059, 0.9968], ["Ga", 0.4532, 0.2946, 0.996], ["Ga", 0.765, 0.9964, 0.9961], ["Ga", 0.5037, 0.7428, 0.0073], ["Ga", 0.7406, 0.5161, 0.0097], ["N", 0.892, 0.2266, 0.8761], ["La", 0.4026, 0.9747, 0.5619], ["N", 0.5111, 0.1641, 0.7797], ["O", 0.4206, 0.1103, 0.6134], ["N", 0.3725, 0.8783, 0.4353], ["N", 0.7789, 0.9844, 0.9446], ["O", 0.0966, 0.9786, 0.7823], ["La", 0.3963, 0.312, 0.7387], ["La", 0.9942, 0.9445, 0.9217], ["N", 0.3604, 0.4129, 0.9729], ["La", 0.0659, 0.4919, 0.5688], ["O", 0.0514, 0.4573, 0.8851], ["La", 0.4943, 0.69, 0.8268], ["O", 0.3619, 0.6252, 0.6472], ["La", 0.0793, 0.8812, 0.5625], ["O", 0.9995, 0.0351, 0.4534], ["La", 0.956, 0.5425, 0.9381], ["N", 0.128, 0.6611, 0.7075], ["La", 0.0261, 0.4488, 0.7517], ["La", 0.3734, 0.6448, 0.5757], ["La", 0.7322, 0.2121, 0.9218], ["O", 0.0057, 0.2672, 0.522], ["La", 0.5997, 0.981, 0.8385], ["La", 0.5042, 0.3048, 0.5769], ["N", 0.6461, 0.339, 0.5269], ["La", 0.5978, 0.128, 0.6581], ["La", 0.0476, 0.7749, 0.7569], ["O", 0.0241, 0.8653, 0.6276], ["O", 0.3785, 0.3003, 0.8826], ["N", 0.1523, 0.623, 0.9699], ["O", 0.7759, 0.2335, 0.4555], ["La", 0.844, 0.7334, 0.8368], ["La", 0.0021, 0.2674, 0.4545], ["La", 0.2822, 0.5304, 0.4765], ["N", 0.0974, 0.1257, 0.9647], ["O", 0.403, 0.9652, 0.8657], ["La", 0.8555, 0.2026, 0.5629], ["O", 0.9358, 0.1531, 0.6182], ["La", 0.0792, 0.2571, 0.9044], ["O", 0.6587, 0.3833, 0.8846], ["O", 0.8705, 0.4906, 0.7028], ["O", 0.4031, 0.6656, 0.5072], ["O", 0.7283, 0.5667, 0.9614], ["O", 0.2396, 0.452, 0.7404], ["O", 0.802, 0.1533, 0.6919], ["N", 0.2651, 0.7312, 0.7983], ["O", 0.2508, 0.4601, 0.5361], ["O", 0.6004, 0.0844, 0.4319], ["La", 0.6779, 0.5188, 0.7527], ["La", 0.7049, 0.8561, 0.7469], ["La", 0.5268, 0.7722, 0.4714], ["O", 0.5223, 0.508, 0.591], ["La", 0.2102, 0.2332, 0.5361], ["O", 0.6571, 0.3054, 0.6245], ["La", 0.8427, 0.4135, 0.849], ["O", 0.584, 0.6496, 0.6998], ["La", 0.2235, 0.9213, 0.8378], ["N", 0.4208, 0.3975, 0.4411], ["O", 0.3783, 0.6121, 0.8819], ["O", 0.5131, 0.796, 0.5882], ["O", 0.5073, 0.7346, 0.9556], ["O", 0.587, 0.1418, 0.8774], ["O", 0.1576, 0.7784, 0.882], ["O", 0.0731, 0.3043, 0.6875], ["O", 0.5135, 0.8659, 0.7876], ["La", 0.0671, 0.1327, 0.7337], ["O", 0.5694, 0.9674, 0.7053], ["N", 0.6319, 0.6149, 0.435], ["La", 0.2537, 0.1945, 0.648], ["O", 0.597, 0.3513, 0.7151], ["N", 0.7164, 0.3646, 0.7972], ["N", 0.2166, 0.2273, 0.4632], ["O", 0.9451, 0.7629, 0.9542], ["La", 0.535, 0.309, 0.8329], ["La", 0.2011, 0.4752, 0.6678], ["La", 0.8822, 0.3183, 0.6588], ["O", 0.8876, 0.4017, 0.5924], ["La", 0.5253, 0.8004, 0.6602], ["O", 0.8354, 0.6184, 0.8887], ["N", 0.9966, 0.61, 0.8012], ["O", 0.7694, 0.6815, 0.6134], ["La", 0.3328, 0.6452, 0.7424], ["N", 0.9555, 0.4795, 0.4556], ["O", 0.0648, 0.6906, 0.5359], ["La", 0.8774, 0.9848, 0.6564], ["O", 0.8615, 0.9831, 0.5401], ["N", 0.2145, 0.0164, 0.5295], ["O", 0.6413, 0.7891, 0.868], ["La", 0.78, 0.0038, 0.4792], ["O", 0.1834, 0.3269, 0.6023], ["N", 0.9901, 0.2484, 0.7756], ["La", 0.9427, 0.0857, 0.8268], ["N", 0.6923, 0.9773, 0.6252], ["La", 0.2097, 0.0125, 0.462], ["La", 0.4044, 0.1185, 0.912], ["La", 0.7467, 0.4592, 0.4702], ["O", 0.2801, 0.1393, 0.7175], ["O", 0.3535, 0.8361, 0.6986], ["O", 0.1101, 0.0682, 0.8722], ["La", 0.9112, 0.6663, 0.6656], ["O", 0.9017, 0.9098, 0.8644], ["O", 0.5337, 0.2395, 0.9522], ["O", 0.4801, 0.5231, 0.7827], ["La", 0.2998, 0.7513, 0.9316], ["N", 0.1473, 0.6562, 0.4378], ["O", 0.7949, 0.5987, 0.5161], ["La", 0.4731, 0.4505, 0.9188], ["O", 0.2652, 0.8313, 0.5899], ["N", 0.8812, 0.8247, 0.7095], ["O", 0.2873, 0.9508, 0.9498], ["La", 0.7115, 0.2002, 0.7563], ["O", 0.4257, 0.1777, 0.5301], ["O", 0.7628, 0.0067, 0.7904], ["N", 0.8397, 0.8374, 0.4392], ["O", 0.9402, 0.3331, 0.9567], ["O", 0.0911, 0.594, 0.6243], ["N", 0.3749, 0.344, 0.6687], ["La", 0.5291, 0.2399, 0.4783], ["La", 0.1677, 0.6011, 0.8457], ["La", 0.2004, 0.7796, 0.655], ["O", 0.6159, 0.9145, 0.5118], ["La", 0.4053, 0.987, 0.7461], ["O", 0.6968, 0.692, 0.79], ["La", 0.7132, 0.8511, 0.5735], ["La", 0.727, 0.5177, 0.5734], ["La", 0.961, 0.6842, 0.4801], ["La", 0.5346, 0.4726, 0.6605], ["La", 0.7131, 0.7607, 0.9304]]}, "definitions": "The barrier for holes is the channel's valence edge less the insulator's, and that for electrons is the insulator's conduction edge less the channel's. By our own rule, the glass's valence edge passes over one filled level for every 20 anions, which in oxides usually puts it 0.2 to 0.7 eV under the highest, and with nitrogen can put it further. Its conduction edge passes over up to as many empty levels that are spread over fewer than ten atoms.", "run_times": ["r²SCAN and HSE06 on the channel's crystal in our DFT code (8 atoms): 46 s on 16 vCPUs (Intel Xeon).", "melt, quench and vibrations of the glass with PET-MAD, 6 runs (92 atoms): 809 to 1,671 s each on 4 vCPUs (AMD EPYC, Intel Xeon).", "r²SCAN relaxation of the glass in our DFT code, 6 runs (92 atoms): 412 to 1,314 s each on 16 vCPUs (AMD EPYC).", "levels of the glass in our DFT code, once with HSE06 and twice with dielectric-dependent PBE0, 6 runs (92 atoms): 327 to 481 s each on 16 vCPUs (AMD EPYC).", "melt and quench of the insulator on the channel with PET-MAD, 10 runs (216 atoms): 580 to 2,804 s each on 16 vCPUs (AMD EPYC, Intel Xeon).", "r²SCAN relaxation of the stack in our DFT code, 10 runs (216 atoms): 360 to 957 s each on 16 vCPUs (AMD EPYC, Intel Xeon)."]}